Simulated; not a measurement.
{"formula": "CaCo(AsO4)F", "space_group": "C2/c", "property": "electric field gradients and quadrupole couplings", "method": {"name": "r²SCAN+U (U = 2.3 eV on Co)", "program": "dft", "known_error": "In our tests on 74 crystals, none a known magnet or with a U, 83 quadrupole couplings lay typically 10% from the measured ones, but small ones can be far off, and in four salts with nearly degenerate d orbitals Fe's Mössbauer splittings were mostly 1.6 to 3 times too large."}, "notes": ["The gradients are for atoms at rest. Vzz is the tensor's principal value of largest size. A coupling is the size of eQVzz/h, for the isotope's tabulated quadrupole moment Q (Stone, IAEA, INDC(NDS)-0833, 2021). A site's number counts its element's sites in the structure's order.", "The gradients are those of the magnetic state, whose order, uneven filling of the orbitals or slight distortion can give a site a gradient or an asymmetry that the structure's symmetry forbids. Where it makes a site's atoms differ, the largest is given. An NQR line leaves out the hyperfine field of that order, which would split it.", "The remaining notes are on the crystal's structure and ground state.", "In our tests on oxides, the gap in r²SCAN with a U missed measured ones by 0.5 eV on average, and was about as often too wide as too narrow.", "r²SCAN+U can choose the wrong magnetic order, or give one to a crystal that really has none."], "caution": "The crystal's structure or ground state is in some doubt; see the notes after the results.", "structure": {"cell": {"a": 6.726, "b": 9.038, "c": 7.147, "beta": 114.42}, "sites": [["Ca", "4e", 0, 0.3366, 0.25], ["Co", "4a", 0, 0, 0], ["As", "4e", 0, 0.6808, 0.25], ["O", "8f", 0.116, 0.2157, 0.6241], ["O", "8f", 0.1771, 0.4367, 0.9254], ["F", "4e", 0, 0.0918, 0.25]], "relaxed_in": "r²SCAN+U (U = 2.3 eV on Co)", "starting_structure": "a calculated one from the Open Quantum Materials Database"}, "values": {"sites": {"Ca": {"Vzz_1e21_V_per_m2": 5.2, "asymmetry": 0.38, "isotope": "43Ca", "quadrupole_coupling_size_MHz": 5.13, "highest_NQR_line_MHz": 1.08}, "Co": {"Vzz_1e21_V_per_m2": 9.23, "asymmetry": 0.62, "isotope": "59Co", "quadrupole_coupling_size_MHz": 93.7, "highest_NQR_line_MHz": 19.3}, "As": {"Vzz_1e21_V_per_m2": 1.58, "asymmetry": 0.42, "Vzz_axis": "at 45° to its shortest bond (to O)", "isotope": "75As", "quadrupole_coupling_size_MHz": 11.8, "highest_NQR_line_MHz": 6.09}, "O1": {"Vzz_1e21_V_per_m2": 12.6, "asymmetry": 0.09, "isotope": "17O", "quadrupole_coupling_size_MHz": 7.81, "highest_NQR_line_MHz": 2.34}, "O2": {"Vzz_1e21_V_per_m2": 12.4, "asymmetry": 0.13, "isotope": "17O", "quadrupole_coupling_size_MHz": 7.67, "highest_NQR_line_MHz": 2.29}, "F": {"Vzz_1e21_V_per_m2": 6.26, "asymmetry": 0.76}}}, "ground_state": {"method": "r²SCAN+U", "program": "dft", "energy_above_hull_meV_per_atom": 0, "magnetic_order": "antiferromagnetic"}, "notes_on_the_results": {"notes": ["By Löwdin's projections, As's p orbital along the axis of Vzz holds 0.67 electrons, and the two across it 0.67 each on average. These counts move charge from anions to cations, so they compare only between sites with like neighbours, and to about 0.03 electron. In our tests an imbalance of under 0.2 electron followed the gradient poorly.", "The remaining notes are on the crystal's structure and ground state.", "The electrons with a U may settle in several states, and this is the lowest that a search found in this cell."]}, "run_times": {"this_property": ["r²SCAN+U single point with electric field gradients (32 atoms, 96 k-points, spin-polarised): 47 s on 16 vCPUs (AMD EPYC).", "r²SCAN+U single point (32 atoms, 96 k-points, spin-polarised): 66 s on 16 vCPUs (AMD EPYC).", "Together these used 30 vCPU-minutes."]}}